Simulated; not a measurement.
{"formula": "FeSO4", "space_group": "Cmcm", "property": "surface energy and band edges", "of": {"face": "(1 1 0)", "termination": "half a plane of Fe, with O at 0.99 Å beneath it as cut"}, "method": {"name": "r²SCAN+U (U = 2.5 eV on Fe) on a slab", "program": "dft", "known_error": "Magnets with a gap are untested, and on ten faces of other crystals ionisation energies were on average 0.8 eV too low in r²SCAN and 0.4 eV off in HSE06, and up to 1.7 and 1.1 too low. No slab in those tests had a U."}, "notes": ["Those differ slightly, which adds to the error of any difference between the runs, and can by itself fail a check.", "The slab was started in the crystal's magnetic order, and no other was tried at the face.", "The moments are sizes, for each element's outermost atoms, however deep those lie. Each is within a sphere whose radius is about 0.4 of its atom's shortest bond, so a change in that bond at the face changes the value by that alone.", "The cut leaves half of one plane on each side, and a face that ends in a whole plane can have very different values.", "The cut breaks 18.9 Fe–O (2.04 to 2.20 Å) bonds per nm², for the two new faces together.", "The slab is bare and stoichiometric. A learned potential (PET-OMat) chose its cut and starting positions, from which r²SCAN+U relaxed it, with its middle held. A reconstruction may have been missed.", "The remaining notes are on the crystal's structure and ground state.", "In our tests on oxides, the gap in r²SCAN with a U missed measured ones by 0.5 eV on average, and was about as often too wide as too narrow.", "r²SCAN+U can choose the wrong magnetic order, or give one to a crystal that really has none."], "caution": "Some of these results are doubtful; see the notes after them.", "structure": {"cell": {"a": 5.274, "b": 8.015, "c": 6.606}, "sites": [["Fe", "4a", 0, 0, 0], ["S", "4c", 0, 0.349, 0.25], ["O", "8f", 0, 0.2483, 0.0651], ["O", "8g", 0.2312, 0.4571, 0.25]], "relaxed_in": "r²SCAN+U (U = 2.5 eV on Fe)", "starting_structure": "a calculated one from the Materials Project", "slab": {"atoms": 120, "thickness_A": 22.0, "surface_cell": {"a": 6.61, "b": 9.59, "gamma": 90.0}}}, "values": {"surface_energy_J_per_m2": 0.74, "ionisation_energy_eV": 5.93, "electron_affinity_eV": 2.66, "gap_at_face_eV": 3.27, "tensile_surface_stress_averaged_over_directions_N_per_m": -1.4, "outer_atoms_move_out_from_slab_middle_A": {"Fe": -1.0}, "moment_within_spheres_of_topmost_atoms_μB": {"Fe": 3.37}, "their_moment_within_spheres_in_the_crystal_μB": {"Fe": 3.46}}, "ground_state": {"method": "r²SCAN+U", "program": "dft", "energy_above_hull_meV_per_atom": 0, "magnetic_order": "antiferromagnetic"}, "notes_on_the_results": {"notes": ["Relaxing moves Fe atoms by up to 1.0 Å, so the values are of a face that has rearranged, and may no longer end as it was cut.", "A calculation of the band edges in HSE06 failed.", "In the slab's middle, the orbitals that have a U started from the crystal's own filling. Near its faces they went on from a thinner slab's, which had started from that too. The free atoms were slightly shaken. Some or all of the outer Fe ions ended in another filling than the crystal's. The outer ions' other fillings weren't searched, and one may lie lower.", "Another cut of this face gives 0.72 J/m²."]}, "run_times": {"this_property": ["The learned potential PET-OMat, first guess at the structure, which DFT may not use (24 atoms): 10 s on 4 vCPUs (Intel Xeon).", "The learned potential PET-OMat, screening and relaxations of candidate slabs, 4 runs: from 1.7 min (at most 96 atoms, 1 face) to 6.0 min (at most 200 atoms, 4 faces) on 16 vCPUs (Intel Xeon), summing to 15 min.", "r²SCAN+U relaxation in a fixed cell, 12 runs (spin-polarised): from 53 s (24 atoms, 72 k-points, 6 steps) to 10 min (96 atoms, 4 k-points, cell with vacuum, 8 steps) on 16 vCPUs (AMD EPYC), summing to 57 min.", "r²SCAN+U single point (24 atoms, 60 k-points, spin-polarised): 33 s on 4 vCPUs (AMD EPYC).", "r²SCAN+U single point, 16 runs (spin-polarised): from 11 s (24 atoms, 72 k-points) to 4.9 min (144 atoms, 6 k-points, cell with vacuum) on 16 vCPUs (AMD EPYC), summing to 33 min.", "r²SCAN+U single point with band energies, 5 runs (spin-polarised, cell with vacuum): from 6.2 min (144 atoms, 6 k-points, bands at 17 k-points) to 8.4 min (144 atoms, 6 k-points, bands at 14 k-points) on 16 vCPUs (AMD EPYC), summing to 36 min.", "r²SCAN+U single point with band energies, 2 runs (24 atoms, bands at 1 k-point, spin-polarised): 15 s (24 k-points) and 17 s (36 k-points) on 4 vCPUs (AMD EPYC).", "r²SCAN+U relaxation in a fixed cell (96 atoms, 4 k-points, spin-polarised, cell with vacuum, 5 steps): 39 min on 16 vCPUs (AMD EPYC).", "HSE06 single point with band energies (24 atoms, 24 k-points, bands at 1 k-point, spin-polarised): 55 s on 16 vCPUs (AMD EPYC).", "HSE06 single point, with its SCF unconverged, 3 runs (96 atoms, 4 k-points, spin-polarised, cell with vacuum): 24 to 39 min each on 32 vCPUs (AMD EPYC), summing to 88 min.", "HSE06 single point, with its SCF unconverged, 2 runs (72 atoms, 4 k-points, spin-polarised, cell with vacuum): 18 to 20 min each on 16 vCPUs (AMD EPYC).", "HSE06 single point, unfinished (96 atoms, 4 k-points, spin-polarised, cell with vacuum): 5.0 h on 32 vCPUs (AMD EPYC).", "HSE06 single point, unfinished, 2 runs (72 atoms, 4 k-points, spin-polarised, cell with vacuum): 5.0 h each on 16 vCPUs (AMD EPYC).", "Together these used 426 vCPU-hours.", "These runs were for 5 cuts of its faces together."]}}